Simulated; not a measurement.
{"formula": "PdSi64", "space_group": "R-3m", "property": "spin–orbit splittings at the band edges", "method": {"name": "r²SCAN with spin–orbit coupling", "program": "dft", "known_error": "In our tests on 11 semiconductors with no atom heavier than tellurium, r²SCAN's split-off energies were typically 5% under the measured ones (in Carrier and Wei, arXiv:cond-mat/0403409), while its gaps are usually too narrow, and its spin splittings have had only one test against measurement (Sakano et al., arXiv:1205.3005)."}, "notes": ["The bands, and so the gap, were made self-consistent with spin–orbit coupling, with no atom moved.", "The crystal has an inversion, which with time reversal keeps every level twofold, so no band's spins are split.", "But for a few atoms, the crystal's cell is nearly 32 copies of a smaller one. The smaller cell's bands and phonon branches are folded into this one's zone, so a gap may be direct, or a state or mode lie at Γ, only by that folding.", "Coordinates of k are in the reciprocal axes of the conventional cell.", "The remaining notes are on the crystal's structure and ground state.", "In an intermetallic compound, boride, carbide or silicide of a transition metal, the gap in r²SCAN can be too wide as well as too narrow."], "structure": {"cell": {"a": 15.459, "c": 18.898}, "sites": [["Pd", "3a", 0, 0, 0], ["Si", "6c", 0, 0, 0.1846], ["Si", "6c", 0, 0, 0.3102], ["Si", "18h", 0.0829, 0.9171, 0.3534], ["Si", "18h", 0.0829, 0.9171, 0.4784], ["Si", "18h", 0.0845, 0.9155, 0.8539], ["Si", "18h", 0.0882, 0.9118, 0.9784], ["Si", "18h", 0.1646, 0.8354, 0.6431], ["Si", "18h", 0.1665, 0.8335, 0.5186], ["Si", "36i", 0.0004, 0.25, 0.3131], ["Si", "36i", 0.0003, 0.2505, 0.8117]], "relaxed_in": "r²SCAN", "starting_structure": "a calculated one from the Open Quantum Materials Database"}, "values": {"r²SCAN_gap_without_the_coupling_eV": 0.58, "r²SCAN_gap_with_the_coupling_eV": 0.58, "valence_top_at": "Γ", "conduction_bottom_at": "near k = (0.33, 0, 0.33)", "valence_spin_splitting_meV": 0, "valence_spin_splitting_coefficient_α_eV_Å": 0, "conduction_spin_splitting_meV": 0, "conduction_spin_splitting_coefficient_α_eV_Å": 0}, "ground_state": {"method": "r²SCAN", "program": "dft", "energy_above_hull_meV_per_atom": 29, "magnetic_order": "none"}, "notes_on_the_results": {"notes": ["Without the coupling, the valence edge at Γ has three levels within 187 meV. With it, the second pair of levels there lies 6.6 meV lower than the first, and the third 194 meV lower. The closest fit to one threefold level has a split-off energy of 10 meV. That doesn't count as a value, since unrelated levels can fit so small an energy by chance.", "Without the coupling, the conduction edge isn't a threefold level that lies clear of the other bands, so it gets no split-off energy."]}, "run_times": {"this_property": ["r²SCAN+SOC single point with band energies (65 atoms, 3×3×3 k-mesh, with a search for the band edges over many further k-points): 62 s on 16 vCPUs (AMD EPYC)."]}}